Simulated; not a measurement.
{"formula": "MgFe2", "space_group": "P6_3/mmc", "property": "relaxed structure and formation energy", "method": {"name": "r²SCAN", "program": "dft", "known_error": "On magnetic metals in our tests, it missed measured formation enthalpies by 0.08 eV per atom and volumes by 2% on average. Its competing phases and elements may have used any of our builds. Put on one zero, their energies agreed within 0.13 meV per atom in nine of ten, but about one magnetic run in fifty ended in another state."}, "notes": ["A learned potential took the relaxation's first steps, and DFT finished it. No distortion of lower symmetry was looked for, except any that an order of spins or orbitals brings, so the crystal may be unstable against one.", "The hull is built from a list of measured and predicted phases of these elements, in the same method. Most of those were relaxed by a learned potential and then loosely by DFT, which in a few left the potential's cell as it was.", "In our tests the cohesive energies of 22 transition metals missed by 0.4 eV per atom on average, and a compound carries its elements' errors in proportion.", "The states at the Fermi level are averaged over about 0.1 eV.", "A label such as Fe1 counts that element's sites, in the structure's order.", "r²SCAN puts the magnetic metals Cr, Fe and Co too low in energy beside many of their compounds, so one that has been made can seem unstable, most of all where that element is among its competing phases. In our tests, the formation energies of CoSb, Co₂P, Zr₂Co, HfCo₂, FeGe, FeSi and Cr₃Si lay about 0.1 to 0.2 eV per atom above measured ones, but those of Pt's alloys with Cr or Fe (CrPt₃, FePt, FePt₃ and Fe₃Pt) lay about as far below.", "r²SCAN can give a metal moments that are too large, or that the real one lacks, and can choose the wrong order."], "caution": "Some of these results are doubtful; see the notes after them.", "structure": {"cell": {"a": 4.991, "c": 8.05}, "sites": [["Mg", "4f", "1/3", "2/3", 0.0608], ["Fe", "2a", 0, 0, 0], ["Fe", "6h", 0.8348, 0.6696, 0.25]], "relaxed_in": "r²SCAN", "before_relaxation": {"source": "a calculated one from the Open Quantum Materials Database", "space_group": "P6_3/mmc", "cell": {"a": 4.857, "c": 7.939}, "sites": [["Mg", "4f", "1/3", "2/3", 0.0618], ["Fe", "2a", 0, 0, 0], ["Fe", "6h", 0.8333, 0.6666, 0.25]]}}, "values": {"formation_energy_eV_per_atom": 0.149, "energy_above_hull_meV_per_atom": 149, "cohesive_energy_eV_per_atom": 3.53, "band_gap_eV": 0.0, "states_at_fermi_level_per_eV_per_atom": 0.42, "unenhanced_sommerfeld_coefficient_mJ_per_K2_per_mol_of_atoms": 0.99, "density_g_per_cm3": 5.2, "volume_Å3_per_atom": 14.47, "magnetic_order": "ferromagnetic", "kind_of_order_is_decided_in_this_method": false, "net_moment_μB_per_formula_unit": 4.94, "dimensions_of_bonding": 3, "is_polar": false, "nearest_neighbours_Å": {"Fe–Fe": 2.47, "Mg–Fe": 2.89}, "neighbours": {"Mg": "12 Fe (3 at 2.89 and 9 at 2.92 Å) and 4 Mg (3 at 3.04 and 1 at 3.05 Å)", "Fe1": "6 Fe at 2.47 Å and 6 Mg at 2.92 Å [icosahedron]", "Fe2": "6 Fe (4 at 2.47 and 2 at 2.52 Å) and 6 Mg (2 at 2.89 and 4 at 2.92 Å) [icosahedron]"}, "lowest_mixture_of_other_formulas": [{"formula": "Fe", "share_of_atoms": 0.667}, {"formula": "Mg", "share_of_atoms": 0.333}], "energy_above_that_mixture_meV_per_atom": 149}, "notes_on_the_results": {"notes": ["The formation energy is relative to hcp Mg and ferromagnetic bcc Fe.", "The relaxed crystal is itself among the listed phases, one built by analogy.", "The magnetic order is undecided, since the lowest states are too close to rank with confidence."]}, "run_times": {"relaxation_and_ground_state": ["The learned potential PET-OMat, first guess at the structure, which DFT may not use (12 atoms): 13 s on 4 vCPUs (AMD EPYC).", "r²SCAN single point, 6 runs: from 8 s (12 atoms, 320 k-points, light settings) to 32 s (24 atoms, 24 k-points, spin-polarised) on 4 vCPUs (Intel Xeon), summing to 2.0 min.", "r²SCAN single point, 9 runs (spin-polarised): from 9 s (24 atoms, 160 k-points, light settings) to 30 s (24 atoms, 300 k-points) on 16 vCPUs, summing to 2.8 min.", "r²SCAN relaxation, 5 runs (spin-polarised): from 11 s (12 atoms, 320 k-points, 6 steps) to 74 s (24 atoms, 128 k-points, 5 steps) on 16 vCPUs, summing to 3.6 min.", "r²SCAN single point with band energies (12 atoms, 600 k-points, bands at 125 k-points, spin-polarised): 22 s on 16 vCPUs (Intel Xeon).", "Together these used 1.9 vCPU-hours."]}}